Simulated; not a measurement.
{"formula": "TaTc", "space_group": "Pm-3m", "property": "Seebeck coefficient against doping and temperature", "of": {"carriers": "holes"}, "method": {"name": "Boltzmann equation at a constant relaxation time, on HSE06's bands with spin–orbit coupling, as our own script fitted them to its levels and r²SCAN's", "program": "The DFT code and BoltzTraP2 26.3.1", "known_error": "In our tests on five undoped semimetals at 300 K, it had the wrong sign in two, and missed the measured coefficients by 8 to 79 μV/K, while it gave another, Fe₂VAl, a false gap of about 1 eV. In later tests with the DFT code on ScAs and WSi₂, whose bands overlap by over 1 eV, it had the right signs, and missed their small coefficients by up to 7 μV/K. Our only test on a doped crystal whose bands overlap by over 0.1 eV in r²SCAN was Cu₃SbSe₄, which is really a semiconductor, and there it missed measured coefficients by up to 370 μV/K."}, "notes": ["Each mass is that of one parabolic band with as many holes and the same conductivity or Seebeck coefficient. Those are of the holes alone, and count the undoped crystal's own among them.", "While one sign of carrier conducts, the coefficient depends on how the relaxation time changes with energy, and not on its length. The second set of values has scattering in proportion to the density of states, which in doped crystals missed measurements by more, nearly always falling short, and sometimes had the wrong sign. Among undoped semimetals it had the measured sign in CoSi, NbP, NbAs, TaAs and ScAs, but on r²SCAN's bands not in Fe₂VAl.", "Doping only moves the Fermi level in the static crystal's bands, which is crude at 10²¹ per cm³. Phonon drag and polarons are left out, and whether the crystal can be so doped or so heated isn't calculated."], "caution": "Some of these results are doubtful; see the notes after them.", "values": {"net_doping_per_cm3": [1e+18, 1e+19, 1e+20, 1e+21], "seebeck_coefficient_microvolt_per_K": {"300 K": [4, 4, 4, 4], "600 K": [8, 8, 8, 7], "900 K": [10, 10, 10, 10]}, "seebeck_coefficient_with_scattering_by_density_of_states_microvolt_per_K": {"300 K": [5, 5, 5, 3], "600 K": [8, 8, 8, 4], "900 K": [9, 9, 8, 5]}, "conductivity_over_relaxation_time_1e18_per_ohm_m_s": {"300 K": [530, 530, 530, 560], "600 K": [530, 530, 530, 560], "900 K": [530, 530, 530, 550]}, "undoped_seebeck_coefficient_microvolt_per_K": {"300 K": 4, "600 K": 8, "900 K": 10}, "undoped_seebeck_coefficient_with_scattering_by_density_of_states_microvolt_per_K": {"300 K": 5, "600 K": 8, "900 K": 9}, "undoped_conductivity_over_relaxation_time_1e18_per_ohm_m_s": {"300 K": 530, "600 K": 530, "900 K": 530}, "undoped_carriers_of_each_sign_per_cm3": {"300 K": 3.1e+21, "600 K": 3.1e+21, "900 K": 3.1e+21}, "fermi_level_below_the_valence_band_top_eV": {"300 K": [1.37, 1.37, 1.38, 1.47], "600 K": [1.37, 1.37, 1.38, 1.47], "900 K": [1.37, 1.37, 1.38, 1.46]}, "conductivity_mass_in_electron_masses": {"300 K": [0.29, 0.29, 0.29, 0.29], "600 K": [0.29, 0.29, 0.29, 0.3], "900 K": [0.29, 0.29, 0.29, 0.3]}, "seebeck_mass_in_electron_masses": {"300 K": [0.88, 0.88, 0.88, 0.81], "600 K": [0.85, 0.85, 0.85, 0.81], "900 K": [0.82, 0.82, 0.82, 0.81]}, "highest_power_factor_over_relaxation_time_1e10_W_per_m_K2_s": {"300 K": 0.97, "600 K": 3.2, "900 K": 5.9}, "doping_at_that_power_factor_per_cm3": {"300 K": 4e+20, "600 K": 1e+20, "900 K": 4e+20}, "seebeck_coefficient_at_that_power_factor_microvolt_per_K": {"300 K": 4, "600 K": 8, "900 K": 10}, "overlap_of_these_bands_eV": 2.14}, "structure": {"cell": {"a": 3.171}, "sites": [["Ta", "1a", 0, 0, 0], ["Tc", "1b", 0.5, 0.5, 0.5]], "relaxed_in": "r²SCAN", "starting_structure": "a measured one from the Crystallography Open Database"}, "ground_state": {"method": "r²SCAN", "program": "dft", "energy_above_hull_meV_per_atom": 0, "magnetic_order": "none"}, "notes_on_the_results": {"notes": ["The bands are r²SCAN's, corrected by a fit to HSE06's own levels at 87 k-points. Near the edges the fit misses a point that is left out of it by about 7 meV, on average.", "The bands have an overlap of 2.14 eV, against an overlap of 2.16 eV in r²SCAN with spin–orbit coupling. A narrow gap or an overlap can change much with the method, and these results with it.", "Within 0.3 eV of their top, the valence bands have maxima at M (3 valleys). Near the conduction band's bottom the fit misses one of HSE06's own levels by 25 meV. Valleys with a barrier of under 15 meV between them count as one.", "BoltzTraP2 interpolated the bands from 775 k-points that symmetry leaves distinct, and misses further points in and around the overlap by about 4 meV.", "If the real crystal has a gap, even HSE06 may leave it too narrow or closed, since the structure was relaxed without one, which can move the bonds that set it.", "The undoped crystal's own electrons and holes change the coefficient by 10 μV/K or more up to 10²¹ per cm³ at 300 K, up to 10²¹ at 600 K and up to 10²¹ at 900 K, and the second set's often at heavier doping and lower temperature too. Those values hang on the overlap, and on giving electrons and holes the same relaxation time.", "The undoped values hang on the overlap, and the coefficient above all on the assumption that electrons and holes have the same relaxation time.", "The highest power factor is sought among the dopings of 10¹⁷ to 10²¹ per cm³ that give the coefficient the carriers' own sign, and leave the Fermi level within 0.5 eV of the overlap. At 300, 600 and 900 K its coefficient is under 100 μV/K in size, so the carriers' own conduction of heat would leave a poor thermoelectric."]}, "run_times": {"this_property": ["r²SCAN+SOC single point with band energies, 8 runs (2 atoms, 1,458 k-points): from 5 s (bands at 12 k-points) to 13 s (bands at 252 k-points) on 4 vCPUs (AMD EPYC), summing to 71 s.", "Gaussian-process model of a hybrid's correction to the bands, 4 runs: 2 s each on 4 vCPUs (AMD EPYC), summing to 8 s.", "HSE06+SOC single point with band energies, 3 runs (2 atoms, 256 k-points, light settings): from 9 s (bands at 20 k-points) to 23 s (bands at 28 k-points) on 16 vCPUs (AMD EPYC), summing to 49 s.", "BoltzTraP2, band interpolation and Boltzmann transport (2 atoms, 7 bands, 775 irreducible k-points): 77 s on 4 vCPUs (AMD EPYC).", "BoltzTraP2, band interpolation and search for valleys (2 atoms, 7 bands, 775 irreducible k-points): 67 s on 4 vCPUs (AMD EPYC).", "Together these used 28 vCPU-minutes."]}}